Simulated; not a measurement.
{"formula": "C21H30AuF6Sb", "space_group": "R3", "property": "Bader charges", "method": {"name": "r²SCAN+rVV10, with Bader's analysis of the density", "program": "our DFT code", "known_error": "In our tests on over 100 crystals, our DFT code's and VASP's mean charges of an element differed by 0.01 e in the median, and by about 0.3 e at most, in perchlorates, where our DFT code's match a calculation with all the electrons."}, "notes": ["Sites are numbered by element in the order of the structure's list, and are given only where an element's atoms differ by 0.05 e or more.", "A Bader charge is not an oxidation state: in a salt it's usually smaller, and in an alloy it also counts how the atoms share the space.", "Our own script averages the atoms' charges, and gives any maximum of the density on a bond between two like atoms of a non-metal or metalloid to those atoms.", "The values leave out spin–orbit coupling.", "The remaining notes are on the crystal's structure and ground state.", "In a crystal of molecules, the gap in r²SCAN+rVV10 was typically 35 to 45% narrower than by G₀W₀ in our tests."], "values": {"mean_charges_e": {"Au": 0.36, "C": -0.02, "Sb": 3.39, "H": 0.04, "F": -0.73}, "charges_of_unlike_sites_e": {"C1": 0.0, "C2": 0.04, "C3": -0.01, "C4": 0.03, "C5": -0.11, "C6": -0.12, "C7": -0.01, "H1": 0.05, "H2": 0.03, "H3": 0.03, "H4": 0.11, "H5": 0.0, "H6": 0.01, "H7": 0.04, "H8": -0.01, "H9": 0.1, "H10": 0.02}, "mean_basin_volumes_Å3": {"Au": 19.9, "C": 8.5, "Sb": 8.2, "H": 6.5, "F": 16.3}}, "structure": {"cell": {"a": 11.195, "c": 13.981}, "sites": [["Au", "3a", 0, 0, 0.0028], ["C", "9b", -0.0014, 0.2483, 0.5828], ["C", "9b", 0.0793, 0.4072, 0.5676], ["C", "9b", 0.0996, 0.8855, 0.602], ["C", "9b", 0.1088, 0.7509, 0.5955], ["C", "9b", 0.1349, 0.4618, 0.6664], ["C", "9b", 0.1922, 0.7589, 0.6827], ["C", "9b", 0.2075, 0.4234, 0.5152], ["Sb", "3a", 0, 0, 0.2925], ["H", "9b", 0.01, 0.6866, 0.9201], ["H", "9b", 0.0199, 0.4481, 0.5334], ["H", "9b", 0.0302, 0.8836, 0.5465], ["H", "9b", 0.0648, 0.2616, 0.0552], ["H", "9b", 0.0596, 0.8952, 0.6711], ["H", "9b", 0.1146, 0.3722, 0.3075], ["H", "9b", 0.1356, 0.4107, 0.1847], ["H", "9b", 0.1362, 0.0884, 0.8338], ["H", "9b", 0.1466, 0.7246, 0.7529], ["H", "9b", 0.1811, 0.3633, 0.4492], ["F", "9b", 0.0625, 0.9049, 0.2132], ["F", "9b", 0.1593, 0.066, 0.3701]], "relaxed_in": "r²SCAN+rVV10", "starting_structure": "a measured one from the Crystallography Open Database"}, "ground_state": {"method": "r²SCAN+rVV10", "program": "our DFT code", "energy_above_hull_meV_per_atom": 124, "magnetic_order": "none"}, "run_times": {"this_property": ["Our DFT code, r²SCAN+rVV10 single point with Bader charges (59 atoms, 81 k-points): 41 s on 16 vCPUs (Intel Xeon)."]}}